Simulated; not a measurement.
{"formula": "NdRhO3", "space_group": "Pnma", "property": "electronic permittivity and Born charges", "method": {"name": "HSE06 perturbation theory, with the ions held, on the structure from r²SCAN", "program": "our DFT code", "known_error": "In our tests of HSE06 on 19 crystals without moments, the electronic permittivity was typically 2% from the measured one, and at worst 35% too low, but no tested crystal had 4f in the core."}, "notes": ["The indices and the reflectance, at normal incidence, hold well below the gap and above the vibrations, and the polarisability is by Clausius and Mossotti's relation. A single permittivity is a mean over directions, and the single index and the reflectance follow from the mean electronic permittivity. The principal indices are listed lowest first, and the birefringence is their spread.", "Tensors have x along a and y in the plane of a and b, and a Born tensor is that of the atom at its site's listed position, with a row for each direction of the field. An element's sites are numbered in the structure's order.", "The structure's stability wasn't tested in HSE06.", "The remaining notes are on the crystal's structure and ground state.", "Nd is calculated as trivalent, with its 4f electrons held in the core, so their moment and levels are left out. Its PAW file is pslibrary's, regenerated with an added f projector that was set by agreement with VASP."], "caution": "Some of these results are doubtful; see the notes after them.", "structure": {"cell": {"a": 5.825, "b": 7.792, "c": 5.367}, "sites": [["Nd", "4c", 0.0759, 0.25, 0.4755], ["Rh", "4a", 0, 0, 0], ["O", "4c", 0.4667, 0.25, 0.6086], ["O", "8d", 0.1965, 0.5525, 0.6859]], "relaxed_in": "r²SCAN", "starting_structure": "a measured one from the Crystallography Open Database"}, "values": {"electronic_permittivity": 6.39, "refractive_index": 2.53, "principal_refractive_indices": [2.494, 2.507, 2.583], "birefringence": 0.089, "reflectance_below_the_gap": 0.188, "electronic_polarisability_Å3_per_formula_unit": 9.34, "electronic_permittivity_tensor": [[6.67, 0, 0], [0, 6.22, 0], [0, 0, 6.29]], "born_charges_e": [{"site": "Nd", "mean": 4.17, "tensor": [[4.22, 0, 0.15], [0, 4.01, 0], [0.29, 0, 4.28]]}, {"site": "Rh", "mean": 2.57, "tensor": [[2.88, -0.21, -0.59], [-0.46, 2.62, -0.72], [0.44, 0.59, 2.22]]}, {"site": "O1", "mean": -2.23, "tensor": [[-1.52, 0, -0.46], [0, -3.46, 0], [-0.49, 0, -1.71]]}, {"site": "O2", "mean": -2.26, "tensor": [[-2.79, 0.1, 0.92], [0.05, -1.58, -0.15], [1.0, -0.23, -2.4]]}]}, "ground_state": {"method": "r²SCAN", "program": "our DFT code", "energy_above_hull_meV_per_atom": 0, "magnetic_order_without_4f_moments": "none"}, "notes_on_the_results": {"notes": ["Where the gap without exact exchange is narrow or closed, as it is here, HSE06's electronic permittivity can be far off.", "The remaining notes are on the crystal's structure and ground state.", "In our tests on compounds of Rh, Ir, Pd, Pt or Au with oxygen or a halogen, so narrow a gap in r²SCAN was typically 45 to 65% narrower than HSE06's, which may itself be too wide."]}, "run_times": {"this_property": ["Our DFT code, HSE06 single point (20 atoms, 36 k-points): 1.8 min on 16 vCPUs (Intel Xeon).", "Our DFT code, HSE06 DFPT permittivity and Born charges with their ground state (20 atoms, 36 k-points, 144-point k-mesh for the field's response in a reduced basis, 12-point k-mesh for the exact exchange in that response): 39 min on 32 vCPUs (Intel Xeon).", "Together these used 21 vCPU-hours."]}}